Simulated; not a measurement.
{"formula": "Co2PdPt9", "space_group": "P4/mmm", "property": "band gap", "method": {"name": "HSE06, without phonons or spin–orbit coupling", "program": "dft", "known_error": "In our tests HSE06 closed several narrow gaps, of up to 0.3 eV, and an optical one of 0.75 eV. A zero can also be false where the real crystal has a lower symmetry."}, "notes": ["The remaining notes are on the crystal's structure and ground state.", "r²SCAN can give a metal moments that are too large, or that the real one lacks, and can choose the wrong order."], "structure": {"cell": {"a": 3.888, "c": 11.68}, "sites": [["Co", "2g", 0, 0, 0.3334], ["Pd", "1a", 0, 0, 0], ["Pt", "1c", 0.5, 0.5, 0], ["Pt", "2e", 0, 0.5, 0.5], ["Pt", "2h", 0.5, 0.5, 0.3364], ["Pt", "4i", 0, 0.5, 0.1728]], "relaxed_in": "r²SCAN", "starting_structure": "a calculated one from the Alexandria database"}, "values": {"band_gap_eV": 0.0}, "ground_state": {"method": "r²SCAN", "program": "dft", "energy_above_hull_meV_per_atom": 0, "band_gap_eV": 0.0, "band_gap_with_spin_orbit_eV": 0.0, "magnetic_order": "ferromagnetic"}, "notes_on_the_results": {"notes": ["Neither spin has a gap at the Fermi level in HSE06."]}, "run_times": {"this_property": ["HSE06 single point with band energies (12 atoms, 147 k-points, bands at 14 k-points, spin-polarised): 87 s on 16 vCPUs (AMD EPYC).", "HSE06 single point (12 atoms, 147 k-points, spin-polarised): 65 s on 16 vCPUs (AMD EPYC).", "Together these used 41 vCPU-minutes."]}}